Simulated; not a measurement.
{"formula": "La3AuN", "space_group": "Pnma", "property": "plasma frequency and Fermi velocity", "method": {"name": "r²SCAN+rVV10", "program": "The DFT code and BoltzTraP2 26.3.1", "known_error": "In our tests on 28 metals, its plasma frequencies missed the measured ones by 13% in the median and were mostly too high, most of all in the magnets Fe and FeSn, at 1.7 and 2.6 times the measured."}, "notes": ["BoltzTraP2 interpolated the bands from 1267 irreducible k-points. The sums over the Fermi surface are at 300 K, without spin–orbit coupling. The plasma frequency is Drude's, unscreened. All electrons are taken to have one mean free path λ, which isn't calculated. Correlations that make electrons heavier are left out."], "values": {"plasma_frequency_eV": 2.53, "rms_fermi_velocity_1e5_m_per_s": 3.34, "resistivity_times_mean_free_path_1e-16_ohm_m2": 27.4, "lowest_plasma_frequency_eV": 2.25, "highest_plasma_frequency_eV": 2.81, "resistivity_times_mean_free_path_along_best_axis_1e-16_ohm_m2": 23.7, "resistivity_times_mean_free_path_along_worst_axis_1e-16_ohm_m2": 31.2}, "structure": {"cell": {"a": 7.243, "b": 10.065, "c": 6.95}, "sites": [["La", "4c", 0.0242, 0.25, 0.097], ["La", "8d", 0.2104, 0.0478, 0.7041], ["Au", "4c", 0.4411, 0.25, 0.971], ["N", "4a", 0, 0, 0]], "relaxed_in": "r²SCAN+rVV10", "starting_structure": "a calculated one from the Open Quantum Materials Database"}, "ground_state": {"method": "r²SCAN+rVV10", "program": "dft", "energy_above_hull_meV_per_atom": 0, "magnetic_order": "none"}, "notes_on_the_results": {"notes": ["The plasma frequency is 2.81 eV along a, 2.50 along c and 2.25 along b, with a root mean square of 2.53. On their own k-mesh, these sums have 0.56 states per eV and atom at the Fermi level.", "The resistivity times λ is 23.7 × 10⁻¹⁶ Ω m² along a, 28.5 along c and 31.2 along b, with a harmonic mean of 27.4."]}, "run_times": {"this_property": ["r²SCAN+rVV10 single point with band energies, 10 runs (20 atoms, 96 k-points): from 25 s (bands at 36 k-points) to 1.7 min (bands at 634 k-points) on 16 vCPUs (AMD EPYC), summing to 11 min.", "BoltzTraP2, band interpolation and Boltzmann transport, 5 runs (20 atoms): from 3 s (11 bands, 36 irreducible k-points) to 14 s (13 bands, 1,267 irreducible k-points) on 4 vCPUs (AMD EPYC), summing to 28 s.", "Together these used 3.1 vCPU-hours."]}}